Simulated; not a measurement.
{"material": "ZrO2 with Mg on 3.12% of the cation sites and compensating vacancies on 1.56% of the O sites, as a (111) film at -2% biaxial strain", "wanted": "its permittivity, stiffness and piezoelectric constants", "series": ["Fluorite oxides with 1 Mg on cation sites and 1 anion vacancy, in a cell of 32 formula units, as a (111) film at -2% strain: the host changes", "ZrO2 with 1 X on cation sites and 1 anion vacancy, in a cell of 32 formula units, as a (111) film at -2% strain: the element X changes", "ZrO2 with 1 Mg on cation sites and 1 anion vacancy, in a cell of 32 formula units, as a (111) film: the strain changes", "ZrO2 with n Mg on cation sites and n anion vacancies, in a cell of 32 formula units, as a (111) film at -2% strain: the number n changes"], "method": "Plane-wave PAW DFT in our DFT code, at 0 K, in a neutral periodic cell of 32 formula units, Zr31MgO63, with a smooth cutoff centred at 570 eV (510 in HSE06). Structures were searched with the learned potential PET-MAD, and relaxed on the forces of r²SCAN+rVV10. The cations are in one fixed quasi-random arrangement. Vacancies and guest anions are on the lowest sites that a search of each stress-free phase found. The search for the tetragonal phase leans against forms in which Hf and Zr lose their eighth bond, so such a form can lie lower. The film is a bulk cell with no surfaces, whose plane is held at this strain from the same composition's stress-free polar phase (positive is tensile). It can stretch and shear out of that plane. The other phases are clamped to that plane, each in the lowest of the orientations that fit it best. One that wasn't found may last in an orientation that fits less well. Values in r²SCAN, PBEsol and LDA are each relaxed again in that functional, on its own lattice. Gaps are between the last filled and the first empty level on four k-points that include Γ, after a search for lower electronic states, and HSE06's are on the r²SCAN+rVV10 structures. Optical permittivities and Born charges are by perturbation theory, on k-points that our DFT code refines. The ions' harmonic response, the stiffness and the Berry phases are by finite differences on the k-point (¼, ¼, ¼).", "definitions": "Permittivities are relative and at fixed strain, stiffnesses are at fixed field, and piezoelectric constants are the proper ones. All are those of one domain, with no part from moving walls, hopping defects or a change of phase. Axes 1, 2 and 3 are x, y and z, which lie along or near each cell's a, b and c. In the polar phase a is the long axis, and c points along the polarisation as counted from the fluorite structure. The tetragonal phase has a cell like the fluorite's, and its fourfold axis is that of its largest shift, which is usually a. d33f is along the normal of the film, with the plane across it clamped. A mean is a third of the trace. Stiffnesses are the slopes of the stress in the strained state, and C13 is that of σ3. The effective polar frequency is that at which one vibration with all the Born charges' strength would give the ions' part of the permittivity. The shifts are means along axis 3, for a field or a strain along it, and linearity is tested only there. Coordinations are Hoppe's effective ones.", "known_errors": ["Mean errors of r²SCAN+rVV10 against measurements at room temperature, with marks that were set beforehand: monoclinic and polar fluorites' static permittivity, 17% on 4 values (mark 25%); bulk yttria-stabilised zirconia's static permittivity, 21% on 4 values (mark 20%) and 44% on 1 change with doping, which misses; doped tetragonal and cubic films' static permittivity, 41% on 6 values (mark 25%), which misses; yttria-stabilised zirconia's optical permittivity, 9% on 1 value (mark 10%).", "For HfO2 and its alloys alone, the sizes were off by these amounts: static permittivity −31 to +145% (8 values).", "For ZrO2 and its alloys alone, the sizes were off by these amounts: static permittivity −11 to +27% (6 values); optical permittivity +9% (1 value).", "Laboratories differ by up to about half on these permittivities. Stiffnesses, piezoelectric constants, strained films and uncompensated vacancies weren't checked against measurements.", "Against denser k-meshes, in one or two doped cells, the semilocal permittivities, stiffnesses and e33 moved by 0.2% at most, and the shears' e by under 2%, but the one k-point splits tetragonal HfO2's two equal principal values by up to 6%.", "In 16 polar cells VASP, along our DFT code's patterns of shifts, differed on average by 2.9% in the ions' part of ε33, 3.7% in e33 and 0.6% in C33.", "In 3 doped hafnias, the standard deviation between two or three quasi-random arrangements was 0 to 2% in the monoclinic phase's mean static permittivity, 1 to 5% in the polar one's, 18 to 39% in the tetragonal one's and 7 to 43% in e33.", "In 5 doped zirconias, the standard deviation between two or three quasi-random arrangements was 0 to 1% in the monoclinic phase's mean static permittivity, 1 to 10% in the polar one's, 2 to 7% in the tetragonal one's and 3 to 32% in e33."], "phases": {"polar orthorhombic (Pca2₁)": {"mean_static_permittivity": {"r²SCAN+rVV10": 24.0, "r²SCAN": 24.7, "PBEsol": 25.3, "LDA": 23.8}, "static_permittivity_normal_to_the_film": {"r²SCAN+rVV10": 25.5, "r²SCAN": 26.4, "PBEsol": 26.9, "LDA": 25.1}, "static_permittivity_11_22_33": {"r²SCAN+rVV10": [20.1, 24.5, 27.4], "r²SCAN": [20.6, 25.4, 28.1], "PBEsol": [21.3, 26.3, 28.2], "LDA": [20.0, 24.6, 26.9]}, "mean_optical_permittivity": {"r²SCAN+rVV10": 4.98, "r²SCAN": 4.96, "PBEsol": 5.43, "LDA": 5.41}, "e33_C_per_m2": {"r²SCAN+rVV10": -2.06, "r²SCAN": -1.8, "PBEsol": -1.94, "LDA": -2.32}, "e31_C_per_m2": {"r²SCAN+rVV10": -1.15, "r²SCAN": -1.34, "PBEsol": -1.05, "LDA": -0.79}, "e32_C_per_m2": {"r²SCAN+rVV10": -2.0, "r²SCAN": -1.95, "PBEsol": -1.88, "LDA": -1.89}, "e15_C_per_m2": {"r²SCAN+rVV10": -0.18, "r²SCAN": -0.22, "PBEsol": -0.18, "LDA": -0.12}, "e24_C_per_m2": {"r²SCAN+rVV10": 0.73, "r²SCAN": 0.75, "PBEsol": 0.78, "LDA": 0.79}, "d33f_pm_per_V": {"r²SCAN+rVV10": -3.71, "r²SCAN": -4.09, "PBEsol": -3.66, "LDA": -3.3}, "C11_C22_C33_GPa": {"r²SCAN+rVV10": [404, 389, 372], "r²SCAN": [387, 390, 381], "PBEsol": [390, 377, 362], "LDA": [420, 394, 367]}, "C23_C13_C12_GPa": {"r²SCAN+rVV10": [131, 129, 168], "r²SCAN": [132, 122, 158], "PBEsol": [131, 130, 165], "LDA": [137, 145, 185]}, "C44_C55_C66_GPa": {"r²SCAN+rVV10": [84, 89, 123], "r²SCAN": [83, 83, 118], "PBEsol": [78, 83, 116], "LDA": [83, 91, 125]}, "gap_eV": {"r²SCAN+rVV10": 4.02, "r²SCAN": 4.08, "PBEsol": 3.61, "LDA": 3.58, "HSE06": 5.17}, "lattice_constants_A": {"r²SCAN+rVV10": [5.217, 5.032, 5.06], "r²SCAN": [5.232, 5.042, 5.075], "PBEsol": [5.204, 5.022, 5.05], "LDA": [5.161, 4.988, 5.009]}, "what_explains_them_in_r²SCAN+rVV10": {"angles_deg": [88.4, 88.6, 88.5], "volume_per_cation_site_A3": 33.17, "density_g_per_cm3": 6.038, "by_element": {"Mg": {"coordination": 5.5, "bond_A": 2.086, "bader_charge_e": 1.77, "mean_born_charge_e": 2.27, "shift_against_O_pm_per_MV_per_cm": 1.26, "shift_against_O_pm_per_percent_of_strain": -2.12}, "Zr": {"coordination": 6.7, "bond_A": 2.13, "bader_charge_e": 2.68, "mean_born_charge_e": 5.34, "shift_against_O_pm_per_MV_per_cm": 0.94, "shift_against_O_pm_per_percent_of_strain": -1.39}, "O": {"coordination": 3.4, "bond_A": 2.128, "bader_charge_e": -1.35, "mean_born_charge_e": -2.66}}, "mean_stress_in_the_plane_GPa": -7.5, "anions'_mean_polar_shift_A": 0.287, "vacancies'_and_guest_anions'_sites": [{"what": "anion vacancy", "bonded_sites": ["Mg", "Zr", "Zr"], "nearest_dopant_A": 2.1}], "effective_polar_frequency_per_cm": 313, "ions'_part_of_the_permittivity_33": {"linear": 22.5, "between fields of ±1 MV/cm": 22.5}, "with_the_ions_clamped": {"e33_C_per_m2": 0.62, "C33_GPa": 436}, "ions'_part_of_e33_C_per_m2": {"linear": -2.68, "between strains of ±0.5%": -2.68}}}, "tetragonal (P4₂/nmc)": {"orientation": "It has its fourfold axis at about 55° to the film's normal.", "mean_static_permittivity": {"r²SCAN+rVV10": 47.4, "r²SCAN": 52.1, "PBEsol": 51.2, "LDA": 38.4}, "static_permittivity_normal_to_the_film": {"r²SCAN+rVV10": 66.4, "r²SCAN": 73.8, "PBEsol": 72.0, "LDA": 48.6}, "static_permittivity's_principal_values": {"r²SCAN+rVV10": [19.0, 38.1, 85.0], "r²SCAN": [18.8, 41.4, 96.2], "PBEsol": [20.4, 40.9, 92.3], "LDA": [21.0, 35.1, 58.9]}, "mean_optical_permittivity": {"r²SCAN+rVV10": 5.02, "r²SCAN": 4.97, "PBEsol": 5.48, "LDA": 5.51}, "gap_eV": {"r²SCAN+rVV10": 4.53, "r²SCAN": 4.56, "PBEsol": 3.96, "LDA": 3.89, "HSE06": 5.65}, "lattice_constants_A": {"r²SCAN+rVV10": [5.19, 5.067, 5.068], "r²SCAN": [5.224, 5.083, 5.085], "PBEsol": [5.172, 5.056, 5.057], "LDA": [5.096, 5.012, 5.012]}, "share_of_Hf_and_Zr_with_eight_bonds_of_those_that_vacancies_allow": {"r²SCAN+rVV10": 1.0, "r²SCAN": 0.88, "PBEsol": 1.0, "LDA": 1.0}, "what_explains_them_in_r²SCAN+rVV10": {"angles_deg": [87.9, 88.8, 88.4], "volume_per_cation_site_A3": 33.28, "density_g_per_cm3": 6.02, "by_element": {"Mg": {"coordination": 5.4, "bond_A": 2.106, "bader_charge_e": 1.77, "mean_born_charge_e": 2.33, "shift_against_O_pm_per_MV_per_cm": 2.5}, "Zr": {"coordination": 6.7, "bond_A": 2.148, "bader_charge_e": 2.69, "mean_born_charge_e": 5.4, "shift_against_O_pm_per_MV_per_cm": 2.38}, "O": {"coordination": 3.4, "bond_A": 2.147, "bader_charge_e": -1.35, "mean_born_charge_e": -2.69}}, "mean_stress_in_the_plane_GPa": -2.5, "anions'_mean_tetragonal_shift_along_a_b_c_A": [0.25, 0.01, 0.0], "vacancies'_and_guest_anions'_sites": [{"what": "anion vacancy", "bonded_sites": ["Mg", "Zr", "Zr", "Zr"], "nearest_dopant_A": 2.0}], "effective_polar_frequency_per_cm": 210, "ions'_part_of_the_permittivity_33": {"linear": 57.4, "between fields of ±1 MV/cm": 58.8}}}, "monoclinic (P2₁/c)": {"not_found": "It relaxed to a structure nearer to the tetragonal phase. It ended 0.29 Å rms from the pure tetragonal phase, with 0 atoms over 0.7 Å from its sites, and 34% of the way to the monoclinic phase."}}, "changes": {"from": "ZrO2 with Mg on 3.12% of the cation sites and compensating vacancies on 1.56% of the O sites, as a (111) film at 0% biaxial strain", "the polar phase's static permittivity normal to the film": {"r²SCAN+rVV10": 0.1, "r²SCAN": 0.3, "PBEsol": 0.2, "LDA": 0.0, "methods_agree_on_the_sign": "too close to tell"}, "the polar phase's e33, in C/m²": {"r²SCAN+rVV10": -0.56, "r²SCAN": -0.46, "PBEsol": -0.53, "LDA": -0.69, "methods_agree_on_the_sign": "yes"}, "the polar phase's d33 with its plane clamped, in pm/V": {"r²SCAN+rVV10": -1.69, "r²SCAN": -1.71, "PBEsol": -1.78, "LDA": -1.89, "methods_agree_on_the_sign": "yes"}, "the tetragonal phase's static permittivity normal to the film, with its fourfold axis at about 55° to the film's normal": {"r²SCAN+rVV10": 20.9, "r²SCAN": 22.2, "PBEsol": 24.3, "LDA": 10.4, "methods_agree_on_the_sign": "yes"}}, "r²SCAN+rVV10_structure_of_the_polar_phase": {"cell_A": [[10.432, 0.147, 0.136], [0.12, 10.061, 0.136], [0.12, 0.147, 10.119]], "fractional_positions": {"Mg": "0.9701 0.9682 0.9839", "Zr": "0.9840 0.9936 0.5019; 0.0146 0.7592 0.7535; 0.0140 0.7612 0.2503; 0.9871 0.4885 0.9988; 0.9840 0.4965 0.5038; 0.0141 0.2536 0.7503; 0.0125 0.2661 0.2686; 0.7663 0.9884 0.7495; 0.7711 0.9906 0.2431; 0.7341 0.7588 0.0026; 0.7341 0.7617 0.4996; 0.7658 0.4885 0.7521; 0.7648 0.4917 0.2479; 0.7382 0.2519 0.0023; 0.7324 0.2588 0.5004; 0.4828 0.9914 0.0009; 0.4833 0.9924 0.5003; 0.5159 0.7593 0.7514; 0.5162 0.7613 0.2537; 0.4910 0.4968 0.9975; 0.4856 0.4945 0.4981; 0.5187 0.2582 0.7500; 0.5176 0.2577 0.2513; 0.2598 0.9872 0.7547; 0.2607 0.9881 0.2512; 0.2293 0.7629 0.0028; 0.2330 0.7608 0.5011; 0.2640 0.4941 0.7462; 0.2658 0.4927 0.2451; 0.2519 0.2643 0.9895; 0.2371 0.2606 0.4996", "O": "0.8638 0.8475 0.8714; 0.8820 0.8519 0.6224; 0.8689 0.8588 0.3748; 0.8750 0.8408 0.1251; 0.9356 0.5830 0.8159; 0.8141 0.5899 0.5703; 0.9326 0.5888 0.3181; 0.8147 0.5815 0.0635; 0.8711 0.3495 0.8775; 0.8815 0.3536 0.6255; 0.8672 0.3588 0.3795; 0.8900 0.3489 0.1276; 0.9334 0.0827 0.8026; 0.8123 0.0869 0.5642; 0.9368 0.0904 0.3166; 0.8363 0.0906 0.0684; 0.6148 0.8941 0.8751; 0.6316 0.8950 0.6246; 0.6177 0.8960 0.3736; 0.6309 0.8972 0.1246; 0.6822 0.6575 0.8205; 0.5632 0.6630 0.5650; 0.6845 0.6606 0.3186; 0.5646 0.6616 0.0714; 0.6197 0.3915 0.8736; 0.6330 0.3957 0.6240; 0.6169 0.3942 0.3728; 0.6379 0.3917 0.1236; 0.6837 0.1578 0.8208; 0.5637 0.1605 0.5681; 0.6872 0.1614 0.3161; 0.5668 0.1567 0.0692; 0.3671 0.8553 0.8774; 0.3802 0.8546 0.6266; 0.3682 0.8555 0.3773; 0.3806 0.8544 0.1260; 0.4343 0.5889 0.8135; 0.3149 0.5888 0.5654; 0.4326 0.5882 0.3132; 0.3145 0.5857 0.0631; 0.3739 0.3604 0.8700; 0.3840 0.3542 0.6219; 0.3674 0.3564 0.3712; 0.3901 0.3559 0.1199; 0.4265 0.0944 0.8237; 0.3135 0.0902 0.5738; 0.4313 0.0894 0.3185; 0.3051 0.0898 0.0708; 0.1151 0.8898 0.8756; 0.1311 0.8961 0.6261; 0.1163 0.8939 0.3766; 0.1289 0.8968 0.1267; 0.1842 0.6603 0.8198; 0.0657 0.6611 0.5698; 0.1860 0.6617 0.3180; 0.0681 0.6505 0.0742; 0.1221 0.3929 0.8738; 0.1339 0.3934 0.6247; 0.1179 0.4001 0.3747; 0.1341 0.3655 0.1226; 0.1768 0.1556 0.8341; 0.0640 0.1646 0.5626; 0.1821 0.1610 0.3174"}}, "run_times": ["one phase's search with PET-MAD, and its r²SCAN+rVV10 relaxations in our DFT code, 3 runs (95 atoms): 528 to 604 s each on 4 vCPUs (AMD EPYC).", "one phase's search with PET-MAD, and its r²SCAN+rVV10 relaxations in our DFT code, 3 runs (95 atoms): 597 to 859 s each on 8 vCPUs (AMD EPYC).", "one phase's r²SCAN+rVV10 relaxations in our DFT code as a clamped film, with starts and steps from PET-MAD, 3 runs (95 atoms): 84 to 508 s each on 8 vCPUs (AMD EPYC, Intel Xeon).", "r²SCAN+rVV10 relaxations and responses to fields and strains, for 2 phases, in our DFT code (95 atoms): 1,872 s on 16 vCPUs (AMD EPYC).", "the phases relaxed again in r²SCAN, in our DFT code, with steps from PET-MAD (95 atoms): 170 s on 8 vCPUs (Intel Xeon).", "r²SCAN relaxations and responses to fields and strains, for 2 phases, in our DFT code (95 atoms): 851 s on 16 vCPUs (AMD EPYC).", "the phases relaxed again in PBEsol, in our DFT code, with steps from PET-MAD (95 atoms): 97 s on 8 vCPUs (AMD EPYC).", "PBEsol relaxations and responses to fields and strains, for 2 phases, in our DFT code (95 atoms): 1,426 s on 16 vCPUs (Intel Xeon).", "the phases relaxed again in LDA, in our DFT code, with steps from PET-MAD (95 atoms): 204 s on 8 vCPUs (Intel Xeon).", "LDA relaxations and responses to fields and strains, for 2 phases, in our DFT code (95 atoms): 2,384 s on 16 vCPUs (Intel Xeon).", "HSE06 single points in our DFT code, with a search for lower electronic states (95 atoms): 332 s on 16 vCPUs (AMD EPYC)."]}